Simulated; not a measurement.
{"formula": "Au5CdAl2", "space_group": "Immm", "property": "relaxed structure and formation energy", "method": {"name": "r²SCAN", "program": "our DFT code", "known_error": "On alloys and other crystals with few anions or none in our tests, it missed measured formation enthalpies by 0.05 eV per atom and volumes by 1.5% on average. Its competing phases and elements may have used any of our builds. Put on one zero, their energies agreed within 0.13 meV per atom in nine of ten, but about one magnetic run in fifty ended in another state."}, "notes": ["A learned potential took the relaxation's first steps, and DFT finished it. No distortion of lower symmetry was looked for, except any that an order of spins or orbitals brings, so the crystal may be unstable against one.", "The values with spin–orbit coupling rest on a further run, with no atom moved. All the others leave it out. In our tests on six compounds, our DFT code and VASP differed by 0.01 eV per atom on average in the coupling's effect on the formation energy.", "The hull is built from a list of measured and predicted phases of these elements, in the same method. Most of those were relaxed by a learned potential and then loosely by DFT, which in a few left the potential's cell as it was.", "In our tests the cohesive energies of 22 transition metals missed by 0.4 eV per atom on average, and a compound carries its elements' errors in proportion.", "The states at the Fermi level are averaged over about 0.1 eV.", "A label such as Au1 counts that element's sites, in the structure's order.", "The formation energy is relative to fcc Au, hcp Cd and fcc Al.", "Our list of phases has no other structure of this formula, so none was compared."], "structure": {"cell": {"a": 4.006, "b": 5.654, "c": 13.064}, "sites": [["Au", "2a", 0, 0, 0], ["Au", "8l", 0, 0.25, 0.3709], ["Cd", "2d", 0.5, 0, 0.5], ["Al", "4i", 0, 0, 0.2084]], "relaxed_in": "r²SCAN", "before_relaxation": {"source": "a calculated one from the Alexandria database", "space_group": "Immm", "cell": {"a": 3.827, "b": 5.77, "c": 13.717}, "sites": [["Au", "2a", 0, 0, 0], ["Au", "8l", 0, 0.249, 0.3689], ["Cd", "2d", 0.5, 0, 0.5], ["Al", "4i", 0, 0, 0.2122]]}}, "values": {"formation_energy_eV_per_atom": -0.293, "energy_above_hull_meV_per_atom": 8, "cohesive_energy_eV_per_atom": 3.46, "band_gap_eV": 0.0, "states_at_fermi_level_per_eV_per_atom": 0.3, "unenhanced_sommerfeld_coefficient_mJ_per_K2_per_mol_of_atoms": 0.7, "density_g_per_cm3": 12.92, "volume_Å3_per_atom": 18.49, "magnetic_order": "none", "formation_energy_with_spin_orbit_eV_per_atom": -0.304, "band_gap_with_spin_orbit_eV": 0.0, "states_at_fermi_level_with_spin_orbit_per_eV_per_atom": 0.31, "dimensions_of_bonding": 3, "is_polar": false, "nearest_neighbours_Å": {"Au–Al": 2.55, "Au–Cd": 2.83}, "neighbours": {"Au1": "2 Al at 2.72 Å, 2 Cd at 2.83 Å and 8 Au at 2.98 Å [cuboctahedron]", "Au2": "3 Al (1 at 2.55 and 2 at 2.66 Å), 4 Au (2 at 2.83 and 2 at 2.98 Å) and 2 Cd at 2.98 Å", "Cd": "10 Au (2 at 2.83 and 8 at 2.98 Å)", "Al": "7 Au (2 at 2.55, 4 at 2.66 and 1 at 2.72 Å)"}, "shortest_distances_of_other_pairs_Å": {"Al–Al": 3.63, "Cd–Al": 3.93}, "lowest_mixture_of_other_formulas": [{"formula": "Au7Al4", "space_group": "P2_1/m", "share_of_atoms": 0.637, "formation_energy_eV_per_atom": -0.349, "structure_is_from": "our own calculations"}, {"formula": "Au6Cd5", "space_group": "P6_3/mcm", "share_of_atoms": 0.235, "formation_energy_eV_per_atom": -0.209, "structure_is_by_analogy": true}, {"formula": "Au5CdAl", "space_group": "P4/mmm", "share_of_atoms": 0.128, "formation_energy_eV_per_atom": -0.231, "structure_is_from": "Alexandria"}], "energy_above_that_mixture_meV_per_atom": 8}, "notes_on_the_results": {"notes": ["The relaxed crystal is itself among the listed phases, one from Alexandria.", "No lower state came from starting with parallel spins."]}, "run_times": {"relaxation_and_ground_state": ["The learned potential PET-MAD, first guess at the structure, which DFT may not use (8 atoms): 14 s on 4 vCPUs (AMD EPYC).", "Our DFT code, r²SCAN single point, 5 runs (8 atoms): from 5 s (64 k-points, spin-polarised) to 12 s (576 k-points) on 4 vCPUs (AMD EPYC), summing to 42 s.", "Our DFT code, r²SCAN relaxation, 2 runs (8 atoms): 9 s (576 k-points, 5 steps) and 11 s (243 k-points, 6 steps) on 16 vCPUs.", "Our DFT code, r²SCAN single point with band energies (8 atoms, 320 k-points, bands at 249 k-points): 10 s on 16 vCPUs (Intel Xeon).", "Our DFT code, r²SCAN single point with density of states (8 atoms, 135 k-points, 1,080-point k-mesh for the density of states): 11 s on 4 vCPUs (AMD EPYC).", "Our DFT code, r²SCAN+SOC single point with density of states (8 atoms, 135 k-points, 1,080-point k-mesh for the density of states): 28 s on 16 vCPUs (Intel Xeon).", "Together these used 20 vCPU-minutes."]}}